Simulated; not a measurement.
{"formula": "Hf3SnCN", "space_group": "P-3m1", "property": "electric field gradients and quadrupole couplings", "method": {"name": "r²SCAN", "program": "dft", "known_error": "In our tests on 74 crystals, 83 quadrupole couplings of various elements lay typically 10% from the measured ones, and within 25% four times in five, though small ones can be far off."}, "notes": ["The gradients are for atoms at rest. Vzz is the tensor's principal value of largest size. A coupling is the size of eQVzz/h, for the isotope's tabulated quadrupole moment Q (Stone, IAEA, INDC(NDS)-0833, 2021). A site's number counts its element's sites in the structure's order.", "Spin–orbit coupling is left out, which can move the gradients at and beside Hf and Sn. In our tests it moved some heavy elements' by next to nothing, and Bi's in Bi₂Se₃ by over half."], "caution": "Some of these results are doubtful; see the notes after them.", "values": {"sites": {"Hf1": {"Vzz_1e21_V_per_m2": null}, "Hf2": {"Vzz_1e21_V_per_m2": 1.8, "asymmetry": 0.0, "isotope": "177Hf", "quadrupole_coupling_size_MHz": 147, "highest_NQR_line_MHz": 31.4}, "Hf3": {"Vzz_1e21_V_per_m2": 13.1, "asymmetry": 0.0, "isotope": "177Hf", "quadrupole_coupling_size_MHz": 1067, "highest_NQR_line_MHz": 229}, "Hf4": {"Vzz_1e21_V_per_m2": 6.12, "asymmetry": 0.0, "isotope": "177Hf", "quadrupole_coupling_size_MHz": 498, "highest_NQR_line_MHz": 107}, "Sn": {"Vzz_1e21_V_per_m2": -26.6, "asymmetry": 0.0}, "C": {"Vzz_1e21_V_per_m2": 0.49, "asymmetry": 0.0}, "N": {"Vzz_1e21_V_per_m2": -0.62, "asymmetry": 0.0, "Vzz_axis": "along c", "isotope": "14N", "quadrupole_coupling_size_MHz": 0.305, "highest_NQR_line_MHz": 0.229}}}, "structure": {"cell": {"a": 3.262, "c": 19.864}, "sites": [["Hf", "1a", 0, 0, 0], ["Hf", "1b", 0, 0, 0.5], ["Hf", "2d", "1/3", "2/3", 0.1291], ["Hf", "2d", "1/3", "2/3", 0.3698], ["Sn", "2c", 0, 0, 0.2503], ["C", "2d", "1/3", "2/3", 0.9306], ["N", "2d", "1/3", "2/3", 0.5632]], "relaxed_in": "r²SCAN", "starting_structure": "a calculated one from the Open Quantum Materials Database"}, "ground_state": {"method": "r²SCAN", "program": "dft", "energy_above_hull_meV_per_atom": 54, "magnetic_order": "none"}, "notes_on_the_results": {"notes": ["In 10²¹ V/m², Vzz comes out as +0.28 (asymmetry 0.00) at Hf1. That isn't given as a value, since it changes much with the k-points.", "By Löwdin's projections, N's p orbital along the axis of Vzz holds 1.42 electrons, and the two across it 1.40 each on average. These counts move charge from anions to cations, so they compare only between sites with like neighbours, and to about 0.03 electron. In our tests an imbalance of under 0.2 electron followed the gradient poorly.", "At Hf2, Hf3, Hf4, Sn and C, a coarser mesh of k-points may change the gradient by up to a quarter, or by 0.04 × 10²¹ V/m² where it is small."]}, "run_times": {"this_property": ["r²SCAN single point with electric field gradients (12 atoms, 1,452 k-points): 19 s on 16 vCPUs (AMD EPYC).", "r²SCAN single point with electric field gradients (12 atoms, 450 k-points): 73 s on 4 vCPUs (Intel Xeon).", "r²SCAN single point (12 atoms, 450 k-points): 74 s on 4 vCPUs (Intel Xeon).", "Together these used 15 vCPU-minutes."]}}